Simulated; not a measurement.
{"title": "A matched pair for the selective deposition of Ru: Ru(EtCp)(dmpd), with SiMe₃(NMe₂) as the inhibitor, on Cu(111) and on SiOCH", "precursor": "Ru(EtCp)(dmpd) [(2,4-dimethylpentadienyl)(ethylcyclopentadienyl)ruthenium]", "inhibitor": "SiMe₃(NMe₂) [(dimethylamino)trimethylsilane]", "co-reactant": "H₂ [hydrogen]", "series": ["Selective deposition: each precursor, after SiMe₃(NMe₂) [(dimethylamino)trimethylsilane], on two surfaces. The first is bare Cu(111), and the second is methylated amorphous SiO₂ (a model of SiOCH), with 2.8 Si–CH₃ and 1.4 OH per nm²", "Selective deposition: Ru(EtCp)(dmpd) [(2,4-dimethylpentadienyl)(ethylcyclopentadienyl)ruthenium], after each inhibitor, on two surfaces. The first is bare Cu(111), and the second is methylated amorphous SiO₂ (a model of SiOCH), with 2.8 Si–CH₃ and 1.4 OH per nm²"], "method": "Plane-wave PAW DFT, on periodic slabs. Learned potentials quenched any glass and proposed the poses and paths, and r²SCAN+rVV10 refined the lowest, so it gives the structures, bond lengths and charges. The other functionals' energies are single points on those structures, with hybrids only where the slab has a gap. A lower pose or path may exist, and only a few sorts of first reaction were searched. On a layer those were up to three sorts at what is left of the surface, and one attack on the inhibitor.", "known_errors": "Such calculations failed our test of whether they predict a measured selectivity. A kinetic rule, which we fixed beforehand, turned their energies into a call of growth on one surface, on the other, or with no selectivity. It was right for 22 of 50 published cases (44%), where always saying “no selectivity” is right for 25. Of the 25 selective cases it got 6 and had 3 backwards, and it called 9 of the other 25 selective. Where all the functionals agreed it was right for 19 of 38. On 24 further cases it got 11, as does that same guess. This tests the slabs, the energies and that rule together, and says nothing of any one energy's accuracy. The simpler comparisons of rates that are given here weren't tested themselves, and neither they nor the methods' agreement should be read as a forecast of whether or where a film grows. Each surface is one small, ideal patch, which is taken to stay as it is. A rate is that of the most reactive site that was found, however scarce, so a face with few such sites can seem as reactive as one with many. Steps, grain boundaries, dirt, later reactions, the precursor's decomposition in the gas and the growth of nuclei are left out, so a ratio of first steps' rates isn't a film's selectivity. This method's transition states missed our check against measurements: r²SCAN+rVV10 put 18 of 19, mostly of small molecules on silicon and metals, lower against the gas than experiments do, and was off by 0.38 eV on average (76% of their mean size, or 3.7 decades in a rate at 250 °C), and rev-vdW-DF2 by 0.30 eV (59%). A second check judged r²SCAN+rVV10's mean errors by pass marks that we fixed beforehand. Its measurements are mostly of small molecules, and its desorptions mostly of weakly bound ones, near 200 K. The 55 free-energy barriers to desorption from metals were 22% off, mostly too high, which passes, but is no better than guessing one value for all (rev-vdW-DF2 was 30% off, mostly too low, and misses). Without Au and Ag r²SCAN+rVV10's error is 32%, which would miss. The 31 on bare oxides and graphite were 18% off, which passes (rev-vdW-DF2 was 29% off, and misses). The 20 prefactors of desorption were 1.5 decades off, mostly too high, which only just passes, but is no better than guessing one value for all. The 16 free-energy barriers to a first reaction on metals were 26% off, mostly too low, which misses (rev-vdW-DF2 was 26% off, mostly too low, and misses). The 14 free-energy barriers to a layer's decomposition on metals were 51% off, mostly too high, which misses, and is no better than guessing one value for all (rev-vdW-DF2 was 50% off, and misses). The worst was four times too high, in a perfect layer that left its fragments no free site, and 3 more layers gave no value. The 10 chances that a precursor reacts at a collision were 4.2 decades off, too high in 8, which misses, and is no better than guessing one value for all (rev-vdW-DF2 was 4.0 decades off, too high in 8, and misses). About half of those references are our estimates from the dose that saturates a face, whereas the calculation is for its best site. The 12 chances that H₂ or CH₄ reacts at a collision with a metal were 1.6 decades off, too high in 12, which passes (rev-vdW-DF2 was 1.0 decades off, too high in 10, and passes). The 43 full layers' densities were 27% off, which misses. On metals the outcome was right for 42 of 43 molecules that react on heating, and 18 of 27 that leave whole, which misses. Another 5 of its slowest cases hadn't ended. No rate was checked for a precursor of Mo, Ru or Hf, on a native oxide, or for any precursor on a layer. The SiOCH slab may not be in its lowest form. ", "definitions": "Energies are electronic ones, in eV, with no zero-point term. A binding energy, a top and a reaction energy count from the surface and the molecule apart, and are negative where they lie lower. A reaction's top is its highest saddle, or what stands in for one, and its products may lie higher still. Its barrier is that top above the whole molecule's bound state, as it's given. No barrier was searched between that state and the gas or a path's start, so the desorption barrier is taken as the binding's size. A reaction's values are those of the site where its path was followed, and its product may lie lower at another. A table of the fastest reaction's rates takes each method's own fastest at each temperature. But on a layer each reaction's way in from the gas was followed too, and gives the top where it's the harder step. A layer's loss counts from the intact layer, with any co-reactant apart. It's that of one of the better-held molecules, so a weaker one may go sooner, and the last ones later. A method that has no value for it is given r²SCAN+rVV10's in the fates. Those and the uptakes are a freshly dosed layer's, before any co-reactant. A star marks what is bound to the surface, and ·H a molecule or ligand that has taken up a hydrogen.", "rates": {"about": "Rates are by transition-state theory, from each named method's energies on r²SCAN+rVV10's structures, with a value for each temperature. The spread is the range of the methods' logarithms. rev-vdW-DF2 and optB88-vdW are close kin, so their agreement shows little. Gases are ideal, with their translation, rigid rotation, symmetry number and spin. Calculated vibrations are r²SCAN+rVV10's harmonic ones, of the whole molecule and of the surface's light atoms that it engages. A small imaginary one counts as real, and any under 50 cm⁻¹ is raised to that. Estimated vibrations come from a rule of ours, which turns a gas's rigid motions into soft vibrations and is fitted to calculated ones, so their prefactors are only typical ones. On 919 calculated states, most of them outside that fit, it misses the free energy's thermal part by 12% on average (about 13-fold in a rate at 280 °C), and by far more with bulky ligands, so it's shifted to match a like calculated state where there is one. For a bulky precursor that is bonded or reacting on an insulator's layer, that shift instead comes from fits of ours to how tightly its structure is held, made on about 4,000 calculated states. With each face left out in turn, they miss those states' thermal part by 5% on average (about threefold in a rate at 250 °C). They're less sure in the most crowded states, and at a top that is no saddle. Every site is taken to cover 0.2 nm², to match the calculated one, to ignore its neighbours and to trap each molecule that strikes it while it's empty. Desorption follows from that by detailed balance. “At once” marks a constant over kT/h, about 10¹³ s⁻¹, where this theory fails and no spread is given. A reaction's rate is how fast an unreacted site is converted for good, if that were its only reaction. A product can fall back until its by-product leaves, or until a further step uses it up, which is assumed to take a second. Only the time that a site spends unreacted is counted, so a rate can exceed that step's. A layer's group that leaves as a molecule counts as lost only once it's in the gas. An H atom that splits off an arriving molecule on a metal is assumed not to return. The rate includes the wait for a molecule, so it can't exceed the collisions, and methods that all reach that limit may still differ on the barrier. Tunnelling, other conformers and a weakly bound molecule's free gliding are left out, so the spread isn't the whole error. These are single steps on an ideal face, and not rates of growth.", "celsius": [150, 250, 350], "pressures_Pa": {"precursor": 10, "inhibitor": 100, "co-reactant": 100}}, "surfaces": {"Cu(111)": {"is": "bare Cu(111)", "work_function_eV": {"r²SCAN+rVV10": 4.93}}, "SiOCH": {"is": "methylated amorphous SiO₂ (a model of SiOCH), with 2.8 Si–CH₃ and 1.4 OH per nm²", "note": "This is one patch of 1.5 nm² of one glass, whose sites differ from each other and from other patches'. It has strained small rings, and hollows about 5 Å deep. Its methyls are all on top, where a real low-k film also has them inside, and often pores.", "slab's_band_edges_from_the_vacuum_eV": {"r²SCAN+rVV10": {"highest_filled": -7.73, "lowest_empty": -1.43}, "HSE06-D3(BJ)": {"highest_filled": -8.57, "lowest_empty": -1.24}}}}, "precursor_on_the_clean_surfaces": {"Cu(111)": {"cell": "0.88 nm², 64 atoms before the gas, 4×4 k-points and 510 eV", "doubts": ["Some of these results are doubtful; see the notes after them."], "whole_molecule": {"shortest_distances_Å": {"its H to the face's Cu": 2.24}, "bader_charge_of_the_bound_molecule_e": -0.02, "binding_energy_eV": {"r²SCAN+rVV10": -1.16, "rev-vdW-DF2": -0.9, "optB88-vdW": -1.16, "spread": "0.26 eV (22%)"}, "vibrations": "calculated", "desorption": {"log10_prefactor_per_second_at_250_C": 17.4, "log10_rate_constant_per_second": {"r²SCAN+rVV10": [4.2, 6.8, 8.4], "rev-vdW-DF2": [7.2, 9.2, 10.5], "optB88-vdW": [4.2, 6.7, 8.4], "spread": [3.0, 2.5, 2.1]}}}, "fastest_reaction_by_r²SCAN+rVV10_at_250_C": {"equation": "Ru(EtCp)(dmpd) → C₁₄H₁₉Ru* + H*, by C–H scission", "doubts": ["Some of these results are doubtful; see the notes after them."], "sort": "scission of one of its C–H bonds", "lengths_at_its_top_Å": {"C–H, parting": 1.62}, "bader_charge_of_the_gas's_atoms_at_its_end_e": -0.64, "reaction_energy_eV": {"r²SCAN+rVV10": -1.04, "rev-vdW-DF2": -0.49, "optB88-vdW": -0.63, "spread": "0.55 eV (53%)"}, "vibrations": "calculated", "log10_prefactor_per_second_at_250_C": 12.5, "notes_on_the_results": {"doubts": ["By r²SCAN+rVV10 at 250 °C its H could return within a second, so its rate holds only if that H is carried off.", "On its path the molecule comes near its periodic image, so the values include that contact."]}}, "other_reactions": [{"equation": "Ru(EtCp)(dmpd) → Ru(dmpd)* + EtCp*", "doubts": ["Some of these results are doubtful; see the notes after them."], "r²SCAN+rVV10": {"reaction_energy_eV": -0.92}, "notes_on_the_results": {"doubts": ["At 250 °C its product mostly falls back.", "One of its bonds parts where no saddle was located, so its saddle is that of another stage.", "On its path the molecule comes near its periodic image, so the values include that contact."]}}, {"equation": "Ru(EtCp)(dmpd) → Ru(EtCp)* + dmpd*", "doubts": ["Some of these results are doubtful; see the notes after them."], "r²SCAN+rVV10": {"reaction_energy_eV": -0.26}, "notes_on_the_results": {"doubts": ["At 250 °C its product mostly falls back.", "A stretch of its way has no located saddle, and a higher one may lie there.", "One of its bonds parts where no saddle was located, so its saddle is that of another stage.", "On its path the molecule comes near its periodic image, so the values include that contact.", "Its reaction energy is that of a lower form of the product, to which no way was calculated."]}}], "notes_on_the_results": {"doubts": ["The bound molecule comes within 2.6 Å of its periodic image, so its energy includes that contact."]}}}, "inhibitor_on_the_clean_surfaces": {"Cu(111)": {"cell": "0.88 nm², 64 atoms before the gas, 4×4 k-points and 510 eV", "whole_molecule": {"shortest_distances_Å": {"its N to the face's Cu": 2.36}, "its_most_stretched_bond": "Si–N, by 4%", "bader_charge_of_the_bound_molecule_e": 0.0, "binding_energy_eV": {"r²SCAN+rVV10": -0.93, "rev-vdW-DF2": -0.66, "optB88-vdW": -0.81, "spread": "0.27 eV (29%)"}, "vibrations": "calculated", "desorption": {"log10_prefactor_per_second_at_250_C": 18.0, "log10_rate_constant_per_second": {"r²SCAN+rVV10": [7.8, 9.7, 11.0], "rev-vdW-DF2": [11.0, 12.4, "at once"], "optB88-vdW": [9.2, 10.9, 12.0], "spread": [3.2, 2.7, null]}}}, "fastest_reaction_by_r²SCAN+rVV10_at_250_C": {"equation": "SiMe₃(NMe₂) → C₅H₁₄NSi* + H*, by C–H scission", "doubts": ["Some of these results are doubtful; see the notes after them."], "sort": "scission of one of its C–H bonds", "lengths_at_its_top_Å": {"C–H, parting": 2.1}, "bader_charge_of_the_gas's_atoms_at_its_end_e": -0.26, "reaction_energy_eV": {"r²SCAN+rVV10": -0.37, "rev-vdW-DF2": -0.09, "optB88-vdW": -0.17, "spread": "0.28 eV (76%)"}, "vibrations": "calculated", "log10_prefactor_per_second_at_250_C": 13.2, "notes_on_the_results": {"doubts": ["By r²SCAN+rVV10 at 250 °C its H could return within a second, so its rate holds only if that H is carried off."]}}, "other_reactions": [{"equation": "SiMe₃(NMe₂) → SiMe₃* + NMe₂*", "r²SCAN+rVV10": {"reaction_energy_eV": -0.45}}]}, "SiOCH": {"cell": "1.45 nm², 109 atoms before the gas, 1×1 k-points and 540 eV", "whole_molecule": {"shortest_distances_Å": {"its N to the face's H": 1.68}, "bader_charge_of_the_bound_molecule_e": 0.08, "binding_energy_eV": {"r²SCAN+rVV10": -0.84, "rev-vdW-DF2": -0.79, "optB88-vdW": -0.98, "HSE06-D3(BJ)": -0.88, "ωB97M-V": -0.82, "spread": "0.19 eV (23%)"}, "vibrations": "calculated", "desorption": {"log10_prefactor_per_second_at_250_C": 18.2, "log10_rate_constant_per_second": {"r²SCAN+rVV10": [9.3, 11.0, 12.2], "rev-vdW-DF2": [9.9, 11.5, 12.6], "optB88-vdW": [7.6, 9.7, 11.0], "HSE06-D3(BJ)": [8.8, 10.6, 11.8], "ωB97M-V": [9.5, 11.2, 12.3], "spread": [2.3, 1.8, 1.6]}}}, "fastest_reaction_by_r²SCAN+rVV10_at_250_C": {"equation": "O–H* + SiMe₃(NMe₂) → O–SiMe₃* + HNMe₂", "sort": "exchange of its NMe₂ with the face's O–H", "lengths_at_its_top_Å": {"O–H, parting": 1.65, "H–N, forming": 1.05, "Si–O, forming": 2.31}, "reaction_energy_with_the_by_product_in_the_gas_eV": {"r²SCAN+rVV10": -1.0, "rev-vdW-DF2": -0.93, "optB88-vdW": -1.06, "HSE06-D3(BJ)": -1.07, "ωB97M-V": -1.02, "spread": "0.14 eV (14%)"}, "desorption_barrier_of_the_by_product_eV": {"r²SCAN+rVV10": 0.41, "rev-vdW-DF2": 0.4, "optB88-vdW": 0.57, "HSE06-D3(BJ)": 0.46, "ωB97M-V": 0.45, "spread": "0.17 eV (41%)"}, "vibrations": "calculated", "log10_prefactor_per_second_at_250_C": 11.9}}}, "inhibitor_layers": {"Cu(111)": {"form": "a layer of SiC₅H₁₄N from SiMe₃(NMe₂), held by C–Cu bonds (SiMe₃(NMe₂) → SiC₅H₁₄N* + ½ H₂)", "height_Å": 6.2, "bonds_to_the_face": {"C–Cu": {"for_each_molecule": 1.5, "mean_Å": 2.17}, "N–Cu": {"for_each_molecule": 0.2, "mean_Å": 2.19}}, "share_of_the_face_hidden_from_above": 0.98, "widest_opening_from_above_Å": 0.5, "widest_opening_with_one_missing_Å": 5.2, "energy_of_adding_the_first_eV": {"r²SCAN+rVV10": -0.1, "rev-vdW-DF2": 0.21, "optB88-vdW": 0.15, "spread": "0.31 eV (310%)"}, "notes_on_the_results": {"doubts": ["By r²SCAN+rVV10 this form wouldn't be taken up in 100 s at 100 Pa and then stay for a second, between 100 and 300 °C, so the layer may not form.", "At 200 °C, with the inhibitor at 100 Pa and what it gives off at 0.1 Pa, this layer's free energy is about 2.2 eV a cell above that of the clean face, by r²SCAN+rVV10 and a lone molecule's thermal terms. So it would fill only with more of the inhibitor, or less of that gas."]}}, "SiOCH": {"form": "a layer of SiC₃H₉ from SiMe₃(NMe₂), held by Si–O bonds, in place of some of the face's H (SiMe₃(NMe₂) + H* → SiC₃H₉* + C₂H₇N)", "doubts": ["Some of these results are doubtful; see the notes after them."], "molecules_in_the_cell": 1, "molecules_per_nm2": 0.7, "height_Å": 3.1, "bonds_to_the_face": {"Si–O": {"for_each_molecule": 1.0, "mean_Å": 1.65}}, "share_of_the_face_hidden_from_above": 0.2, "widest_opening_from_above_Å": 10.4, "face's_protons_left_in_the_cell": {"O–H": 1}, "energy_of_adding_the_first_eV": {"r²SCAN+rVV10": -1.0, "rev-vdW-DF2": -0.94, "optB88-vdW": -1.09, "HSE06-D3(BJ)": -1.1, "ωB97M-V": -1.03, "spread": "0.16 eV (16%)"}, "loss_by_H₂": {"equation": "C₃H₉Si* + H₂ → C₃H₁₀Si + H*", "reaction_energy_with_the_by_product_in_the_gas_eV": {"r²SCAN+rVV10": 1.37, "rev-vdW-DF2": 1.31, "optB88-vdW": 1.5, "HSE06-D3(BJ)": 1.38, "ωB97M-V": 1.38, "spread": "0.19 eV (14%)"}, "vibrations": "calculated", "log10_rate_per_molecule_per_second": {"r²SCAN+rVV10": [-27.3, -21.4, -17.4], "rev-vdW-DF2": [-26.5, -20.7, -16.8], "optB88-vdW": [-27.1, -21.2, -17.2], "HSE06-D3(BJ)": [-27.5, -21.5, -17.5], "ωB97M-V": [-28.8, -22.6, -18.4], "spread": [2.3, 1.9, 1.6]}}, "notes_on_the_results": {"doubts": ["One more molecule can be added, and only our criterion on its energy stops the layer there."]}}}, "precursor_on_a_full_layer": {"Cu(111)": "It wasn't calculated, since this layer isn't shown to stay at any of these temperatures, by any of the methods.", "SiOCH": {"cell": "1.45 nm², with 121 atoms in the slab and its layer, 1×1 k-points and a cutoff of 540 eV", "not_searched": ["The clean face's reaction O–H* + Ru(EtCp)(dmpd) → O–Ru(dmpd)* + EtCpH wasn't searched here."], "whole_molecule": {"shortest_distances_Å": {"its Ru to the face's H": 3.08}, "height_of_its_Ru_above_the_undisturbed_layer's_highest_heavy_atom_Å": 0.2, "bader_charge_of_the_bound_molecule_e": 0.02, "binding_energy_eV": {"r²SCAN+rVV10": -0.7, "rev-vdW-DF2": -0.62, "optB88-vdW": -0.92, "HSE06-D3(BJ)": -0.77, "ωB97M-V": -0.8, "spread": "0.30 eV (43%)"}, "vibrations": "estimated", "desorption": {"log10_rate_constant_per_second": {"r²SCAN+rVV10": [11.9, "at once", "at once"], "rev-vdW-DF2": [12.8, "at once", "at once"], "optB88-vdW": [9.3, 11.2, 12.4], "HSE06-D3(BJ)": [11.0, 12.5, "at once"], "ωB97M-V": [10.7, 12.3, "at once"], "spread": [3.5, null, null]}}}, "other_reactions": [{"equation": "O–[C₃H₉Si]* + Ru(EtCp)(dmpd) → O–Ru(EtCp)* + [C₃H₉Si]dmpd, where the inhibitor's group is in square brackets", "r²SCAN+rVV10": {"reaction_energy_with_the_by_product_in_the_gas_eV": 2.95}}]}}, "precursor_on_a_layer_with_one_molecule_missing": {"Cu(111)": "It wasn't calculated, since this layer isn't shown to stay at any of these temperatures, by any of the methods.", "SiOCH": "The cell holds one molecule, so this is the clean surface."}, "comparison": {"about": "These are calculated steps on ideal slabs, and no forecast of whether or where a film grows, even where the methods agree. A rule that we built on such steps called 22 of 50 published cases of selective deposition rightly (44%), where always saying “no selectivity” gets 25. What follows comes from the same states as the rates above. The precursor's uptake is how often an empty site gains it for at least a second. Where the bound molecule stays that long, every collision is assumed to count, less any that a calculated saddle before that state turns back. Otherwise it's the collisions times the chance of its likeliest reaction that leaves its central atom there. It has a range where a product can fall back or carry that atom off, or where the whole molecule, if it ignored its neighbours, would fill most sites but leaves within a second, as the further step that uses that state up takes a second or no time. Where r²SCAN+rVV10 has a by-product leave within that second, its calculated exit is the further step, and gives no range. By our own criterion the inhibitor stays where a lone molecule takes the layer's form within 100 s at 100 Pa, and then can't return to the gas within a second. A form that loses an H to a metal, or an acidic one to a bare metallic nitride's N or a metal's adsorbed O (whose hop to the metal is assumed), stays instead unless it's over 0.2 eV uphill in free energy, with that H adsorbed or gone as H₂ at 0.1 Pa, and always where we lack the H's energy. The layer is then taken to be complete, unless heat removes one of its molecules, or takes one over the top of a scission on a metal (other than a β hydrogen's), within a second, which may only thin it, and the precursor then has no rate. Nor has it where a form that wouldn't last crosses such a top, or loses one of two fragments other than H, sooner than it returns to the gas. Otherwise, where no form stays the surface is taken to be clean, though a few molecules may still break there, and where only another form does, whose layer wasn't calculated, the precursor has no rate. A layer is full by our own cut-off on what a further molecule gains, and a missing molecule's site is as it was before the inhibitor came. Further bonds, cross-links and reactions of a molecule's leftover ligands are left out, and only a few sorts of loss were searched. A form that has given off a by-product is assumed not to return, though on a hydroxylated oxide it might, by taking a neighbouring OH's proton.", "the_inhibitor's_fate": {"Cu(111)": {"r²SCAN+rVV10": ["doesn't stay", "doesn't stay", "doesn't stay"], "rev-vdW-DF2": ["doesn't stay", "doesn't stay", "doesn't stay"], "optB88-vdW": ["doesn't stay", "doesn't stay", "doesn't stay"]}, "SiOCH": {"note": "These leave out its decomposition, which has no calculated rate.", "r²SCAN+rVV10": ["stays", "stays", "stays"], "rev-vdW-DF2": ["stays", "stays", "stays"], "optB88-vdW": ["stays", "stays", "stays"], "HSE06-D3(BJ)": ["stays", "stays", "stays"], "ωB97M-V": ["stays", "stays", "stays"]}}, "log10_of_the_precursor's_uptake_on_Cu(111)_over_that_on_SiOCH": {"without the inhibitor": {"r²SCAN+rVV10": ["8.6 to 10.1", 7.9, 6.2], "rev-vdW-DF2": ["4.3 to 5.8", 3.9, 3.1], "optB88-vdW": ["1.7 to 3.2", 2.1, 1.4], "spread": [6.9, 5.8, 4.8]}}, "at_250_C": {"the inhibitor": "By r²SCAN+rVV10, on Cu(111) the inhibitor doesn't stay, and on SiOCH it stays. On SiOCH one more molecule would still lower the free energy, by about 0.4 eV, so a real layer may be denser, and may block better. On SiOCH the layer that we call full hides only 20% of the face, not counting any groups of the face's own. On SiOCH no rate is given for the layer's loss by heat.", "without the inhibitor": "By r²SCAN+rVV10, on Cu(111) the precursor is taken up by reacting (Ru(EtCp)(dmpd) → C₁₄H₁₉Ru* + H*, by C–H scission), at about 10^1 s⁻¹. On Cu(111) that holds only if the H that it loses doesn't return. On SiOCH the precursor is taken up by reacting (O–H* + Ru(EtCp)(dmpd) → O–Ru(EtCp)* + Hdmpd), at about 10^-7 s⁻¹. On SiOCH that reaction may have an easier way than the one that is given, so the rate may be too low. Its calculated uptake is at least tenfold faster on Cu(111) by all 3 methods."}}, "run_times": {"about": "Measured hours of all the calculations that this pair draws on, most of which other records share. A card is a GPU.", "programs": ["dft", "dft", "PET-MAD-S 1.6.0", "simple-dftd3 1.7"], "r²SCAN+rVV10": {"core_hours": 2030.54, "card_hours": 0.28}, "rev-vdW-DF2": {"core_hours": 83.91}, "optB88-vdW": {"core_hours": 111.17}, "HSE06-D3(BJ)": {"core_hours": 2.6, "card_hours": 0.17}, "ωB97M-V": {"core_hours": 10.16, "card_hours": 0.39}, "searches, and other runs": {"core_hours": 434.45, "card_hours": 0.2}}}